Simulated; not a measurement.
{"formula": "YMg2Ag4Zn", "space_group": "R-3m", "property": "relaxed structure and formation energy", "method": {"name": "r²SCAN", "program": "dft", "known_error": "On alloys and other crystals with few anions or none in our tests, it missed measured formation enthalpies by 0.05 eV per atom and volumes by 1.5% on average. Its competing phases and elements may have used any of our builds. Put on one zero, their energies agreed within 0.13 meV per atom in nine of ten, but about one magnetic run in fifty ended in another state."}, "notes": ["A learned potential took the relaxation's first steps, and DFT finished it. No distortion of lower symmetry was looked for, except any that an order of spins or orbitals brings, so the crystal may be unstable against one.", "The hull is built from a list of measured and predicted phases of these elements, in the same method. Most of those were relaxed by a learned potential and then loosely by DFT, which in a few left the potential's cell as it was.", "In our tests the cohesive energies of 22 transition metals missed by 0.4 eV per atom on average, and a compound carries its elements' errors in proportion.", "The states at the Fermi level are averaged over about 0.1 eV.", "A label such as Ag1 counts that element's sites, in the structure's order.", "The formation energy is relative to hcp Y (ferromagnetic in r²SCAN, unlike the real metal; the moments lower that metal by about 40 meV per Y atom), hcp Mg, fcc Ag and hcp Zn.", "Our list of phases has no other structure of this formula, so none was compared."], "structure": {"cell": {"a": 4.614, "c": 25.15}, "sites": [["Y", "3a", 0, 0, 0], ["Mg", "6c", 0, 0, 0.243], ["Ag", "6c", 0, 0, 0.1292], ["Ag", "6c", 0, 0, 0.3955], ["Zn", "3b", 0, 0, 0.5]], "relaxed_in": "r²SCAN", "before_relaxation": {"source": "a calculated one from the Alexandria database", "space_group": "R-3m", "cell": {"a": 4.688, "c": 24.874}, "sites": [["Y", "3a", 0, 0, 0], ["Mg", "6c", 0, 0, 0.2449], ["Ag", "6c", 0, 0, 0.1284], ["Ag", "6c", 0, 0, 0.3927], ["Zn", "3b", 0, 0, 0.5]]}}, "values": {"formation_energy_eV_per_atom": -0.166, "energy_above_hull_meV_per_atom": 105, "cohesive_energy_eV_per_atom": 2.73, "band_gap_eV": 0.0, "states_at_fermi_level_per_eV_per_atom": 0.43, "unenhanced_sommerfeld_coefficient_mJ_per_K2_per_mol_of_atoms": 1.02, "density_g_per_cm3": 6.82, "volume_Å3_per_atom": 19.32, "magnetic_order": "none", "dimensions_of_bonding": 3, "is_polar": false, "nearest_neighbours_Å": {"Ag–Zn": 2.63, "Mg–Ag": 2.76, "Y–Ag": 3.09}, "neighbours": {"Y": "8 Ag (6 at 3.09 and 2 at 3.25 Å) and 6 Mg at 3.50 Å", "Mg": "7 Ag (3 at 2.76, 3 at 2.84 and 1 at 2.86 Å), 3 Zn at 3.28 Å and 3 Y at 3.50 Å", "Ag1": "3 Zn at 2.83 Å, 4 Mg (3 at 2.84 and 1 at 2.86 Å), 6 Ag (3 at 3.15 and 3 at 3.26 Å) and 1 Y at 3.25 Å", "Ag2": "1 Zn at 2.63 Å, 3 Mg at 2.76 Å, 3 Y at 3.09 Å and 3 Ag at 3.15 Å", "Zn": "8 Ag (2 at 2.63 and 6 at 2.83 Å) [cube]"}, "lowest_mixture_of_other_formulas": [{"formula": "MgAg", "space_group": "Pm-3m", "share_of_atoms": 0.446, "formation_energy_eV_per_atom": -0.211, "structure_is_from": "the Materials Project"}, {"formula": "Y2Ag4Zn3", "space_group": "Fmmm", "share_of_atoms": 0.375, "formation_energy_eV_per_atom": -0.333, "structure_is_from": "Alexandria"}, {"formula": "Y4Mg3Ag10", "space_group": "Cmce", "share_of_atoms": 0.154, "formation_energy_eV_per_atom": -0.298, "structure_is_by_analogy": true}, {"formula": "Y14Ag51", "space_group": "P-6", "share_of_atoms": 0.026, "formation_energy_eV_per_atom": -0.239, "structure_is_from": "the Materials Project"}], "energy_above_that_mixture_meV_per_atom": 105}, "notes_on_the_results": {"notes": ["No lower state came from starting with parallel or opposed spins."]}, "run_times": {"relaxation_and_ground_state": ["The learned potential PET-MAD, first guess at the structure, which DFT may not use (8 atoms): 12 s on 4 vCPUs (Intel Xeon).", "r²SCAN single point, 6 runs (8 atoms): from 10 s (64 k-points, spin-polarised) to 25 s (256 k-points, spin-polarised, light settings) on 4 vCPUs (Intel Xeon), summing to 1.9 min.", "r²SCAN single point, 3 runs (16 atoms, 128 k-points, spin-polarised, light settings): 5 to 10 s each on 16 vCPUs (AMD EPYC), summing to 23 s.", "r²SCAN relaxation (8 atoms, 256 k-points, 5 steps): 22 s on 4 vCPUs (Intel Xeon).", "r²SCAN single point with band energies (8 atoms, 338 k-points, bands at 154 k-points): 16 s on 16 vCPUs (Intel Xeon).", "Together these used 20 vCPU-minutes."]}}